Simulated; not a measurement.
{"material": "amorphous BGaO₃ on monolayer MoS₂", "family": "amorphous insulators on monolayer channels", "design": {"channel": "MoS2", "host": "Ga", "guest": "B", "share": 0.5, "nitrogen": 0}, "what": "one periodic stack of amorphous BGaO₃ and monolayer MoS₂, with two interfaces", "formula": "Ga28Mo12B28H8O88S24", "method": "A stack is periodic, with one perfect trigonal prismatic sheet of 12 formula units between the two faces of a film of the insulator. The film was melted and quenched alone by the learned potential PET-MAD, with every mass set to 25 u, and four hydrogens on each face, which extra anions balance (two H₂O in an oxide). Restraints kept it within 21 Å, the anions apart, and each hydrogen on an anion near its face. That potential, with D3's dispersion, laid the sheet on the film and set the stack's height. Then r²SCAN+rVV10 relaxed its atoms for up to about eight steps at Γ, and r²SCAN at one other k-point lined up the sheet and the film's middle by the potentials at their atoms. The insulator's edges are medians over 6 cells of the glass alone, which PET-MAD quenched and r²SCAN relaxed. They are from PBE0 with 1/ε∞ of exact exchange, in one snapshot of PET-MAD's zero-point and 300 K vibrations. The sheet is cut from the 2H crystal, as r²SCAN+rVV10 relaxes that. Its edges are the free sheet's in HSE06, each moved as spin–orbit coupling moves r²SCAN's. The code is our DFT code, but for the crystal, the spin–orbit shifts and the glass's ε∞, which are VASP's.", "check_against_measurements": {"summary": "This method failed its check, against 20 barriers for holes by photoemission on MoS₂ and WS₂ of one or more layers. A change of insulator was 1.31 eV off (root mean square), where 0.5 was allowed and predicting no change gives 1.28. The values were 1.0 eV off, and the worst, one each of TiO₂ and ZnO, 2.5 eV. Three changes of channel on silica were 0.95 eV off, against 0.57. Six conduction edges by internal photoemission were from 0.4 eV too low to 1.4 eV too high. These figures are from before hydrogen was tethered to the anions in the melt. The channel's gap, which the barrier for electrons subtracts, is unchecked, as are the density, the permittivity and the bonds.", "properties": {}}, "caveats": ["The barriers rest on the dipoles of the film's faces, which the potential and the assumed amount of hydrogen set, and the standard errors leave that out. The potential feels no long-range field, and nothing keeps a film unpolarised. So a stack's barriers are for the film's middle, between faces whose own can differ by 2 eV. An insulator that is grown on a sheet may meet it quite differently, and its screening of the sheet's gap isn't included.", "A stack has a gap if r²SCAN gives it over 0.3 eV at its one k-point. The others are averaged in, and the mean is unsound if they are the majority.", "By our own rule, a cell is partly crystallised if its cations' strongest Bragg peak is over half a perfect crystal's. Glassy ones have 0.15 to 0.4 of it, and some lie between.", "The hybrid's gaps of these glasses can miss those of real films by about 2 eV either way. Silica's is 9.9 eV against a measured 8.9 (Afanas'ev and Stesmans, 2000).", "The quick quench leaves defects in some films, such as molecules of water, or silicon with under four anions."], "this_stack": {"electron_barrier_ev": 1.652, "hole_barrier_ev": 3.201, "r2scan_gap_at_one_k_point_ev": 2.136}, "mean_of_all_stacks": {"electron_barrier_ev": 1.226, "hole_barrier_ev": 3.627, "percent_with_a_gap": 100.0}, "partly_crystallised": false, "strongest_bragg_peak_of_the_cations": 0.158, "closest_pair_across_without_hydrogen": {"atoms": "S–O", "angstrom": 3.07}, "hydrogens_on_no_anion": 0, "oxygens_with_two_or_more_hydrogens": 1, "quench_ps": 15.6, "structure_from_learned_potential": {"lattice_angstrom": [[11.0, 0.0, 0.0], [-5.5, 9.526, 0.0], [0.0, 0.0, 26.743]], "sites_fractional": [["Mo", 0.168, 0.6644, 0.0615], ["S", 0.8348, 0.331, 0.0034], ["S", 0.8351, 0.3322, 0.1197], ["Mo", 0.3349, 0.9981, 0.0616], ["S", 0.0017, 0.6641, 0.003], ["S", 0.0013, 0.6654, 0.1193], ["Mo", 0.1686, 0.1657, 0.0616], ["S", 0.8343, 0.8316, 0.003], ["S", 0.8378, 0.8338, 0.1184], ["Mo", 0.3327, 0.4962, 0.0621], ["S", 0.0024, 0.1663, 0.0033], ["S", 0.0019, 0.1658, 0.1196], ["Mo", 0.5007, 0.8314, 0.0615], ["S", 0.1679, 0.4979, 0.0036], ["S", 0.167, 0.4983, 0.12], ["Mo", 0.5006, 0.3315, 0.0617], ["S", 0.17, 0.9998, 0.0034], ["S", 0.1679, 0.9985, 0.1193], ["Mo", 0.6678, 0.6648, 0.0615], ["S", 0.3346, 0.332, 0.0035], ["S", 0.3341, 0.331, 0.1202], ["Mo", 0.8359, 0.9994, 0.061], ["S", 0.499, 0.6627, 0.0044], ["S", 0.4996, 0.6643, 0.1192], ["Mo", 0.6682, 0.1649, 0.0617], ["S", 0.3345, 0.8314, 0.0035], ["S", 0.3341, 0.8313, 0.1196], ["Mo", 0.8347, 0.4978, 0.0613], ["S", 0.5015, 0.1649, 0.0036], ["S", 0.5009, 0.165, 0.1197], ["Mo", 0.0026, 0.832, 0.0607], ["S", 0.6676, 0.4982, 0.0034], ["S", 0.6684, 0.4989, 0.1198], ["Mo", 0.0017, 0.3319, 0.0616], ["S", 0.6677, 0.9981, 0.0033], ["S", 0.6689, 0.9982, 0.1196], ["O", 0.7563, 0.3924, 0.8861], ["B", 0.3556, 0.0957, 0.4624], ["O", 0.1639, 0.0707, 0.32], ["O", 0.975, 0.895, 0.5412], ["O", 0.7637, 0.4829, 0.2576], ["O", 0.6209, 0.1555, 0.3805], ["O", 0.8821, 0.5904, 0.7864], ["O", 0.0238, 0.8679, 0.6429], ["O", 0.5374, 0.7812, 0.4887], ["O", 0.9834, 0.1581, 0.7935], ["O", 0.8033, 0.046, 0.5441], ["O", 0.6812, 0.8191, 0.3835], ["O", 0.8435, 0.2381, 0.2783], ["O", 0.3532, 0.212, 0.6321], ["B", 0.4533, 0.864, 0.8193], ["Ga", 0.2627, 0.0713, 0.5639], ["O", 0.5467, 0.5172, 0.5787], ["O", 0.8195, 0.9377, 0.6306], ["Ga", 0.7909, 0.7251, 0.3624], ["O", 0.1746, 0.8379, 0.7371], ["Ga", 0.7582, 0.8147, 0.6909], ["O", 0.8444, 0.9968, 0.7317], ["B", 0.5158, 0.7106, 0.8589], ["B", 0.0303, 0.8535, 0.8432], ["Ga", 0.2311, 0.5473, 0.4171], ["O", 0.1008, 0.5624, 0.7444], ["Ga", 0.6154, 0.2911, 0.4182], ["O", 0.4715, 0.2363, 0.4668], ["O", 0.1282, 0.8541, 0.3517], ["O", 0.1449, 0.398, 0.7898], ["O", 0.5915, 0.2714, 0.6502], ["O", 0.3244, 0.6041, 0.7491], ["O", 0.0804, 0.0463, 0.7443], ["O", 0.6896, 0.9921, 0.2588], ["B", 0.1232, 0.8324, 0.6253], ["B", 0.0843, 0.958, 0.3467], ["B", 0.7469, 0.01, 0.6184], ["B", 0.5104, 0.4346, 0.3468], ["B", 0.7086, 0.1117, 0.393], ["O", 0.9906, 0.4107, 0.5968], ["Ga", 0.8902, 0.4449, 0.7568], ["O", 0.7202, 0.0516, 0.4374], ["O", 0.5997, 0.9305, 0.6235], ["B", 0.9093, 0.2475, 0.326], ["O", 0.3974, 0.3646, 0.3167], ["O", 0.2298, 0.9121, 0.5959], ["B", 0.166, 0.3622, 0.4959], ["Ga", 0.7891, 0.9034, 0.2557], ["B", 0.1896, 0.5179, 0.7637], ["O", 0.8967, 0.3716, 0.3494], ["O", 0.4775, 0.1752, 0.5714], ["Ga", 0.8767, 0.2549, 0.5569], ["Ga", 0.2267, 0.8363, 0.4177], ["O", 0.957, 0.9229, 0.3683], ["B", 0.2266, 0.8624, 0.7862], ["O", 0.1402, 0.1401, 0.5712], ["O", 0.015, 0.8813, 0.8913], ["O", 0.5139, 0.3768, 0.3928], ["O", 0.2293, 0.2952, 0.4748], ["O", 0.3558, 0.8781, 0.7915], ["O", 0.6768, 0.357, 0.747], ["Ga", 0.8959, 0.4976, 0.3038], ["O", 0.9745, 0.0474, 0.2407], ["O", 0.0305, 0.2714, 0.5149], ["O", 0.9062, 0.6385, 0.3516], ["Ga", 0.6497, 0.9764, 0.4995], ["O", 0.5302, 0.03, 0.5232], ["B", 0.5281, 0.9322, 0.6659], ["Ga", 0.2179, 0.2666, 0.6234], ["B", 0.0052, 0.2919, 0.7948], ["O", 0.5932, 0.9579, 0.8122], ["B", 0.0416, 0.7197, 0.3319], ["O", 0.0711, 0.6552, 0.295], ["O", 0.9265, 0.9806, 0.4616], ["O", 0.3147, 0.6642, 0.5814], ["O", 0.6057, 0.7812, 0.7284], ["B", 0.9754, 0.0711, 0.7557], ["O", 0.415, 0.7507, 0.8494], ["O", 0.8175, 0.1214, 0.3614], ["O", 0.2708, 0.4305, 0.5919], ["O", 0.1572, 0.8719, 0.8268], ["Ga", 0.6677, 0.5984, 0.2623], ["Ga", 0.0395, 0.369, 0.6593], ["O", 0.8061, 0.3961, 0.4291], ["O", 0.1049, 0.7054, 0.6441], ["O", 0.5373, 0.481, 0.7368], ["O", 0.7165, 0.262, 0.5455], ["O", 0.4021, 0.5397, 0.4145], ["B", 0.5816, 0.1568, 0.5454], ["O", 0.2264, 0.5087, 0.4909], ["O", 0.3463, 0.0225, 0.4207], ["B", 0.3858, 0.3786, 0.2645], ["Ga", 0.8495, 0.8069, 0.5914], ["O", 0.6874, 0.744, 0.214], ["O", 0.6362, 0.1708, 0.2369], ["B", 0.3213, 0.5565, 0.6173], ["O", 0.7047, 0.6762, 0.6391], ["Ga", 0.8438, 0.9865, 0.4022], ["Ga", 0.4094, 0.3833, 0.4507], ["O", 0.257, 0.2976, 0.2444], ["O", 0.2555, 0.0456, 0.4976], ["O", 0.8088, 0.156, 0.6251], ["Ga", 0.2303, 0.7018, 0.6963], ["O", 0.0433, 0.6541, 0.5402], ["Ga", 0.1194, 0.5998, 0.5899], ["Ga", 0.3558, 0.6911, 0.5151], ["O", 0.7628, 0.6847, 0.4333], ["B", 0.724, 0.1291, 0.2586], ["Ga", 0.118, 0.188, 0.2874], ["O", 0.5399, 0.631, 0.8262], ["Ga", 0.6706, 0.9666, 0.7537], ["B", 0.607, 0.4185, 0.7422], ["B", 0.1163, 0.729, 0.5005], ["O", 0.0392, 0.43, 0.4217], ["O", 0.7473, 0.6862, 0.5354], ["Ga", 0.5851, 0.6867, 0.4358], ["O", 0.6155, 0.044, 0.7012], ["O", 0.396, 0.848, 0.6766], ["B", 0.8821, 0.7082, 0.7761], ["B", 0.9158, 0.4041, 0.403], ["O", 0.0437, 0.2683, 0.3255], ["Ga", 0.0531, 0.8933, 0.7118], ["O", 0.0979, 0.2483, 0.673], ["O", 0.8856, 0.359, 0.695], ["B", 0.4805, 0.2273, 0.62], ["O", 0.5885, 0.7543, 0.9026], ["B", 0.566, 0.5991, 0.6202], ["O", 0.0563, 0.768, 0.462], ["Ga", 0.4906, 0.6129, 0.7614], ["O", 0.9161, 0.8092, 0.8122], ["O", 0.2132, 0.5478, 0.6559], ["O", 0.2556, 0.772, 0.4902], ["Ga", 0.718, 0.2231, 0.669], ["O", 0.8082, 0.7711, 0.2915], ["O", 0.2625, 0.709, 0.3908], ["O", 0.544, 0.5287, 0.4899], ["B", 0.6136, 0.5727, 0.5343], ["O", 0.4606, 0.6114, 0.6404], ["O", 0.4991, 0.4668, 0.2365], ["Ga", 0.996, 0.0768, 0.5226], ["Ga", 0.9002, 0.7947, 0.4796], ["O", 0.8983, 0.3183, 0.799], ["O", 0.6254, 0.5563, 0.3329], ["O", 0.8654, 0.7462, 0.7267], ["H", 0.7036, 0.3879, 0.245], ["H", 0.5541, 0.0941, 0.2221], ["H", 0.6088, 0.7261, 0.1929], ["H", 0.0253, 0.011, 0.2224], ["H", 0.6564, 0.7237, 0.9051], ["H", 0.0986, 0.913, 0.9111], ["H", 0.7852, 0.4742, 0.8656], ["H", 0.7825, 0.3354, 0.8666]]}, "structure_after_r2scan": {"lattice_angstrom": [[11.0, 0.0, 0.0], [-5.5, 9.526, 0.0], [0.0, 0.0, 26.743]], "sites_fractional": [["Mo", 0.1849, 0.7067, 0.0552], ["S", 0.8515, 0.373, 0.9968], ["S", 0.8513, 0.3736, 0.1138], ["Mo", 0.3519, 0.0403, 0.0552], ["S", 0.0182, 0.7063, 0.9966], ["S", 0.018, 0.7064, 0.1134], ["Mo", 0.1849, 0.2071, 0.0551], ["S", 0.8514, 0.8732, 0.9968], ["S", 0.8524, 0.8742, 0.1133], ["Mo", 0.3503, 0.5389, 0.0553], ["S", 0.0182, 0.2072, 0.9966], ["S", 0.0181, 0.2066, 0.1138], ["Mo", 0.518, 0.8738, 0.055], ["S", 0.1843, 0.5397, 0.9967], ["S", 0.1843, 0.5398, 0.1137], ["Mo", 0.5181, 0.3738, 0.0551], ["S", 0.1852, 0.0403, 0.9968], ["S", 0.1847, 0.0402, 0.1135], ["Mo", 0.6848, 0.7067, 0.0551], ["S", 0.3514, 0.3735, 0.9966], ["S", 0.3512, 0.3729, 0.1136], ["Mo", 0.8518, 0.0403, 0.055], ["S", 0.5169, 0.7058, 0.9971], ["S", 0.5168, 0.7063, 0.1128], ["Mo", 0.6852, 0.2069, 0.0553], ["S", 0.3515, 0.8736, 0.9966], ["S", 0.3517, 0.8738, 0.1135], ["Mo", 0.8513, 0.5398, 0.0549], ["S", 0.5187, 0.2071, 0.9968], ["S", 0.5183, 0.2072, 0.1136], ["Mo", 0.0183, 0.8731, 0.055], ["S", 0.6849, 0.5404, 0.9965], ["S", 0.6849, 0.5399, 0.1135], ["Mo", 0.0178, 0.3733, 0.0554], ["S", 0.685, 0.0402, 0.9966], ["S", 0.6851, 0.0398, 0.1134], ["O", 0.8157, 0.4654, 0.8861], ["B", 0.321, 0.0682, 0.4598], ["O", 0.1475, 0.0488, 0.3271], ["O", 0.9642, 0.8809, 0.5425], ["O", 0.7327, 0.4544, 0.2606], ["O", 0.5987, 0.1286, 0.3899], ["O", 0.8837, 0.5854, 0.7807], ["O", 0.1055, 0.9298, 0.6547], ["O", 0.5051, 0.7528, 0.4875], ["O", 0.9672, 0.1511, 0.7995], ["O", 0.7436, 0.9657, 0.5545], ["O", 0.6589, 0.7973, 0.3862], ["O", 0.8238, 0.2364, 0.2858], ["O", 0.3859, 0.2357, 0.6412], ["B", 0.4661, 0.8491, 0.8249], ["Ga", 0.2786, 0.0538, 0.5623], ["O", 0.5356, 0.5099, 0.5783], ["O", 0.8171, 0.9374, 0.6334], ["Ga", 0.767, 0.6992, 0.3628], ["O", 0.1858, 0.8353, 0.7483], ["Ga", 0.7751, 0.8164, 0.6894], ["O", 0.8584, 0.9911, 0.7355], ["B", 0.57, 0.7191, 0.8567], ["B", 0.0278, 0.8581, 0.8437], ["Ga", 0.2027, 0.518, 0.4198], ["O", 0.1156, 0.5599, 0.75], ["Ga", 0.5941, 0.2723, 0.4212], ["O", 0.4364, 0.2078, 0.4657], ["O", 0.0966, 0.8176, 0.3504], ["O", 0.1498, 0.3845, 0.7913], ["O", 0.6203, 0.2736, 0.6452], ["O", 0.3384, 0.5919, 0.7538], ["O", 0.0944, 0.0546, 0.7587], ["O", 0.6997, 0.9933, 0.2578], ["B", 0.1543, 0.8511, 0.6328], ["B", 0.0595, 0.9276, 0.3481], ["B", 0.7319, 0.9951, 0.6093], ["B", 0.4894, 0.4139, 0.3478], ["B", 0.6897, 0.0872, 0.4007], ["O", 0.991, 0.4156, 0.6021], ["Ga", 0.9035, 0.4411, 0.7576], ["O", 0.7055, 0.0259, 0.4439], ["O", 0.5862, 0.9228, 0.6247], ["B", 0.8901, 0.228, 0.3337], ["O", 0.3777, 0.3381, 0.3178], ["O", 0.2404, 0.8934, 0.5928], ["B", 0.1418, 0.338, 0.5011], ["Ga", 0.7792, 0.8845, 0.2536], ["B", 0.2021, 0.5093, 0.7674], ["O", 0.8812, 0.3508, 0.358], ["O", 0.4798, 0.1769, 0.5717], ["Ga", 0.879, 0.2663, 0.5612], ["Ga", 0.197, 0.8039, 0.416], ["O", 0.9322, 0.894, 0.3692], ["B", 0.2301, 0.8519, 0.7981], ["O", 0.1704, 0.1364, 0.5718], ["O", 0.9988, 0.902, 0.8872], ["O", 0.497, 0.3597, 0.3942], ["O", 0.1977, 0.264, 0.4773], ["O", 0.3482, 0.8489, 0.8082], ["O", 0.6869, 0.3451, 0.7448], ["Ga", 0.8646, 0.4507, 0.3034], ["O", 0.9686, 0.0236, 0.2446], ["O", 0.0143, 0.2438, 0.5242], ["O", 0.8722, 0.6031, 0.3507], ["Ga", 0.6177, 0.9439, 0.5038], ["O", 0.5105, 0.0174, 0.5238], ["B", 0.5323, 0.9277, 0.6699], ["Ga", 0.232, 0.2562, 0.6267], ["B", 0.0077, 0.2906, 0.8002], ["O", 0.5968, 0.9537, 0.8109], ["B", 0.0069, 0.6804, 0.3314], ["O", 0.0386, 0.6124, 0.2964], ["O", 0.9263, 0.9699, 0.4617], ["O", 0.3033, 0.6531, 0.5842], ["O", 0.6189, 0.7762, 0.727], ["B", 0.9808, 0.0694, 0.7637], ["O", 0.4549, 0.7413, 0.8535], ["O", 0.796, 0.0999, 0.3669], ["O", 0.2601, 0.4188, 0.5976], ["O", 0.1576, 0.8715, 0.8359], ["Ga", 0.6465, 0.5783, 0.2626], ["Ga", 0.0551, 0.3631, 0.6602], ["O", 0.782, 0.3795, 0.4346], ["O", 0.1145, 0.7154, 0.6513], ["O", 0.5553, 0.477, 0.7339], ["O", 0.7131, 0.2455, 0.539], ["O", 0.3724, 0.5096, 0.4166], ["B", 0.5767, 0.1472, 0.5445], ["O", 0.2049, 0.4814, 0.4954], ["O", 0.3113, 0.9917, 0.4196], ["B", 0.3643, 0.3581, 0.2659], ["Ga", 0.8064, 0.8204, 0.5803], ["O", 0.6742, 0.7264, 0.2128], ["O", 0.6455, 0.1677, 0.2288], ["B", 0.3159, 0.5492, 0.6211], ["O", 0.7028, 0.6765, 0.6348], ["Ga", 0.8253, 0.9627, 0.4045], ["Ga", 0.3826, 0.3574, 0.4511], ["O", 0.2335, 0.2769, 0.2475], ["O", 0.221, 0.0231, 0.4966], ["O", 0.8019, 0.1474, 0.6177], ["Ga", 0.2354, 0.7008, 0.7031], ["O", 0.0282, 0.64, 0.5434], ["Ga", 0.1138, 0.6075, 0.5961], ["Ga", 0.3297, 0.6651, 0.5173], ["O", 0.7444, 0.6643, 0.434], ["B", 0.7229, 0.1258, 0.2573], ["Ga", 0.1022, 0.1637, 0.2921], ["O", 0.5859, 0.6371, 0.8224], ["Ga", 0.6824, 0.9577, 0.7551], ["B", 0.6213, 0.411, 0.7398], ["B", 0.0961, 0.7081, 0.5021], ["O", 0.0129, 0.4062, 0.4319], ["O", 0.7156, 0.6879, 0.5295], ["Ga", 0.5619, 0.6617, 0.4366], ["O", 0.6322, 0.0403, 0.7027], ["O", 0.4034, 0.8489, 0.6871], ["B", 0.8933, 0.7079, 0.7715], ["B", 0.8924, 0.3833, 0.4104], ["O", 0.0205, 0.2401, 0.3297], ["Ga", 0.0859, 0.9158, 0.7213], ["O", 0.0998, 0.2316, 0.6725], ["O", 0.9011, 0.3436, 0.699], ["B", 0.4984, 0.2351, 0.6221], ["O", 0.6629, 0.7824, 0.8946], ["B", 0.5623, 0.5956, 0.62], ["O", 0.0334, 0.7433, 0.4631], ["Ga", 0.5097, 0.6081, 0.7609], ["O", 0.9195, 0.801, 0.8099], ["O", 0.2162, 0.5463, 0.6612], ["O", 0.2337, 0.7473, 0.4898], ["Ga", 0.7334, 0.2156, 0.6706], ["O", 0.785, 0.7497, 0.2925], ["O", 0.2306, 0.6744, 0.3903], ["O", 0.5218, 0.5022, 0.4893], ["B", 0.5916, 0.5619, 0.5326], ["O", 0.458, 0.6074, 0.6414], ["O", 0.4757, 0.4495, 0.2381], ["Ga", 0.0489, 0.0723, 0.5156], ["Ga", 0.8838, 0.7789, 0.4794], ["O", 0.9126, 0.3326, 0.807], ["O", 0.598, 0.5395, 0.3339], ["O", 0.8917, 0.7577, 0.7225], ["H", 0.6789, 0.3672, 0.2418], ["H", 0.5765, 0.0933, 0.2084], ["H", 0.6022, 0.7145, 0.1891], ["H", 0.013, 0.0292, 0.2127], ["H", 0.7447, 0.7717, 0.8923], ["H", 0.0803, 0.9496, 0.9084], ["H", 0.8289, 0.5296, 0.8593], ["H", 0.8373, 0.3993, 0.8702]]}, "definitions": "The barrier for holes is the channel's valence edge less the insulator's, and that for electrons is the insulator's conduction edge less the channel's. By our own rule, the glass's valence edge passes over one filled level for every 20 anions, which in oxides usually puts it 0.2 to 0.7 eV under the highest, and with nitrogen can put it further. Its conduction edge passes over up to as many empty levels that are spread over fewer than ten atoms.", "run_times": ["r²SCAN and HSE06 on the channel in our DFT code, 2 runs (3 to 12 atoms): 8 to 30 s each on 16 vCPUs (AMD EPYC, Intel Xeon).", "melt, quench and vibrations of the glass with PET-MAD, 6 runs (125 atoms): 2,624 to 2,868 s each on 4 vCPUs (AMD EPYC).", "r²SCAN relaxation of the glass in our DFT code, 6 runs (125 atoms): 252 to 735 s each on 16 vCPUs (AMD EPYC).", "levels of the glass in our DFT code, once with HSE06 and twice with dielectric-dependent PBE0, 6 runs (125 atoms): 274 to 539 s each on 16 vCPUs (AMD EPYC, Intel Xeon).", "melt and quench of the film with PET-MAD, 16 runs (152 atoms): 1,190 to 2,886 s each on 4 vCPUs (AMD EPYC, Intel Xeon).", "relaxation of the sheet on the film with PET-MAD and D3, 16 runs (188 atoms): 301 to 707 s each on 4 vCPUs (AMD EPYC, Intel Xeon).", "r²SCAN+rVV10 relaxation of the stack in our DFT code, 16 runs (188 atoms): 65 to 284 s each on 16 vCPUs (AMD EPYC, Intel Xeon)."]}